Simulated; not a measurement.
{"title": "Diffusion of Na through RhSi, by Si vacancies", "series": ["Guests in RhSi, on the Si site", "Na in silicides, on a non-metal's site"], "method": "Plane-wave PAW DFT in our DFT code, in a neutral periodic cell of the ideal crystal, of fixed size, at 0 K, with no zero-point energy or spin–orbit coupling. The learned potential PET-OMat-S 1.0 proposed starting structures, and gives none of the values. r²SCAN relaxed them with quicker settings: a 2×2×2 k-mesh, a smearing of 0.2 eV, coarser grids, larger cores for a host's late metals, and plane waves that fade out around 390 eV. r²SCAN's energies are single points at those structures, on a 6×6×5 mesh (interpolated from a coarser one) with that cutoff at 450 eV and a search for lower electronic and magnetic states, and are extrapolated from a smearing of 0.1 eV to none. PBEsol, RPBE and optB86b-vdW gave single points on the coarse mesh, with spin only where r²SCAN has moments and with those structures stretched to each one's own lattice, and take r²SCAN's correction for the mesh.", "search": "The potential found 20 forms and tried 74 paths between them. r²SCAN then made 18 relaxations, screened the saddles that could matter by single points, and made 13 climbing-image elastic bands, from bent starts. No saddle's vibrations were calculated. The search allows one vacancy, within 4.9 Å of the guest, and at most one host atom on a wrong site, so it leaves out clusters of vacancies. This is diffusion through the perfect lattice, while in a real film grain boundaries are often much faster.", "definitions": "The migration barrier is the highest saddle of the lowest path found on which the guest can travel without end, over the defect's lowest form. The pair has to travel as a whole, so the vacancy must also get round the guest, or leave it and come back. A binding energy is positive where the two attract. The activation energies are the highest saddle over the lone guest on its site, with and without the cost of making the vacancy, and hold at low temperature while few guests are paired. But where a vacancy costs less than the binding energy, most guests on these sites are paired in equilibrium, so the one with equilibrium vacancies counts from the pair, and equals the migration barrier. Clusters aren't allowed for. A guest that prefers another sort of site has to pay that difference too. A removed host atom goes to a reservoir at either of two limits. Each is where the host meets that pure element (face-centred cubic Rh; diamond-cubic Si) or, if that comes first, where the other element's vacancies cost nothing. Each method has its own limits, which are named as in r²SCAN. These are outer bounds, which ignore antisites, the host's other compounds and any that the guest would form. A relaxation volume is by how much the defect would swell the crystal at a fixed shape (which the bulk modulus also assumes), and directions are on the conventional cell's three axes.", "known_errors": "Against measurements, the main method's activation energies with equilibrium vacancies, taken at a pure element's chemical potential or midway between the two and not at these records' narrower limits, were 51% off on average (2.25 eV, and at worst 101% too high, for Mo in MoSi₂) for 10 cases in TiC, ZrC, NbC, NiAl, MoSi₂, TiSi₂, CoSi₂ and TiN, and 9 were too high. That misses our mark for the values. The other functionals erred alike. The cell's size and the search's limits explain a part. The rest, which wasn't tested, is probably that real samples are off stoichiometry, and diffuse by clusters of defects or along boundaries. So diffusion in a real film may be many decades faster. The barrier wasn't checked apart from the other terms. In tests, a final mesh 1.6 times as dense moved 9 barriers by 0.01 eV on average (0.4% of their size, and 0.03 eV at most), and 21 vacancies' formation energies by 0.03 eV on average (1.4% of their size, and 0.13 eV at most). Cells of twice the size moved 14 barriers by 0.09 eV on average (3.0% of their size, and 0.39 eV at most), and 12 vacancies' formation energies by 0.07 eV on average (2.3% of their size, and 0.29 eV at most). VASP in our DFT code's place moved 7 barriers by 0.01 eV on average (0.3% of their size, and 0.02 eV at most), and 4 vacancies' formation energies by 0.01 eV on average (0.3% of their size, and 0.02 eV at most). The search can miss a lower path or form. Of 53 routes that a test searched again, twice as hard and with other potentials, 4 ended with a saddle or a resting form over 0.1 eV lower, and 2 with one that much higher, by up to 23% of the barrier. Binding energies are less sure in proportion. The denser mesh moved 7 of them by 0.03 eV on average (9% of their size, and 0.06 eV at most), and the larger cells moved 10 by 0.04 eV (10%, and 0.14 eV at most).", "doubts": ["Some of these results are doubtful; see the notes after them."], "host": {"name": "RhSi", "structure": "MnP type", "space_group": "Pnma (62)", "r²SCAN lattice constants, Å": [5.545, 3.092, 6.376], "r²SCAN bulk modulus, GPa": 218, "supercell": "96 sites, at least 11.26 Å from their images", "formation energy, eV per atom": {"r²SCAN": -0.85, "PBEsol": -0.88, "RPBE": -0.79, "optB86b-vdW": -0.78}, "r²SCAN mean Bader charges, e": {"Rh": -0.81, "Si": 0.81}, "r²SCAN chemical potentials, in eV from the pure elements'": {"Rh-rich": {"Rh": 0.0, "Si": -1.69}, "Si-rich": {"Rh": -1.69, "Si": 0.0}}}, "values": {"migration barrier, eV": {"r²SCAN": 1.2, "PBEsol": 1.15, "RPBE": 1.17, "optB86b-vdW": 1.2}, "vacancy's formation energy, eV": {"against pure Si": {"r²SCAN": 3.07, "PBEsol": 3.29, "RPBE": 2.79, "optB86b-vdW": 3.06}, "Rh-rich": {"r²SCAN": 1.38, "PBEsol": 1.52, "RPBE": 1.21, "optB86b-vdW": 1.49}, "Si-rich": {"r²SCAN": 3.07, "PBEsol": 3.29, "RPBE": 2.79, "optB86b-vdW": 3.06}}, "activation energy with equilibrium vacancies, eV": {"Rh-rich": {"r²SCAN": 2.02, "PBEsol": 2.2, "RPBE": 1.83, "optB86b-vdW": 2.14}, "Si-rich": {"r²SCAN": 3.71, "PBEsol": 3.97, "RPBE": 3.41, "optB86b-vdW": 3.7}}, "binding energy of the lowest pair, eV": {"r²SCAN": 0.56, "PBEsol": 0.47, "RPBE": 0.56, "optB86b-vdW": 0.55}, "activation energy at a fixed concentration of vacancies, eV": {"r²SCAN": 0.64, "PBEsol": 0.69, "RPBE": 0.61, "optB86b-vdW": 0.65}, "r²SCAN binding energy of a pair 4.83 Å apart, partly with the quicker settings, eV": 0.12, "the path's highest hop that moves the guest": {"in which": "the guest moves 2.11 Å", "its top over the lowest pair, eV": {"r²SCAN": 0.39, "PBEsol": 0.37, "RPBE": 0.36, "optB86b-vdW": 0.45}}, "directions": "That barrier is for travel along [0 1 0] or any equivalent. A vacancy that goes further than 4.9 Å from the guest wasn't tried, and might open more directions at that barrier.", "migration barrier in all three dimensions (an upper bound), eV": {"r²SCAN": 2.04, "PBEsol": 2.07, "RPBE": 1.96, "optB86b-vdW": 2.03}, "agreement": "r²SCAN, PBEsol, RPBE and optB86b-vdW put the migration barrier from 1.15 to 1.20 eV, a spread of 4% of r²SCAN's value."}, "rates": {"about": "Each is log₁₀ of a rate in s⁻¹, as ν exp(−E/kT) with that functional's energy. ν is 8.3 THz, the frequency in a sine-shaped well of the limiting hop's r²SCAN height, length and mass. That leaves out the entropy and the number of equivalent hops, which can add two or more decades, and an error of 0.1 eV is 0.75 decades at 400 °C.", "one pair's passages over the highest saddle": {"100 °C": {"r²SCAN": -3.3, "PBEsol": -2.7, "RPBE": -2.9, "optB86b-vdW": -3.3}, "400 °C": {"r²SCAN": 3.9, "PBEsol": 4.3, "RPBE": 4.1, "optB86b-vdW": 4.0}, "800 °C": {"r²SCAN": 7.3, "PBEsol": 7.5, "RPBE": 7.4, "optB86b-vdW": 7.3}}}, "the lowest form, in r²SCAN": {"form": "The guest lies off the sites, 0.98 Å from the nearest. Empty or shared sites: Si (1.0 Å from the guest), Rh (1.4 Å from the guest), Si (3.8 Å from the guest). An atom of Rh (3.0 Å from the guest) lies off the sites, 2.26 Å from an atom of Si.", "guest's nearest atoms' distances, Å": {"Rh": [2.6, 2.64, 2.64, 2.99, 3.23, 3.23, 3.33, 3.33], "Si": [3.05, 3.05, 3.11, 3.11, 3.17, 3.17, 3.21, 3.21]}, "guest's Bader charge, e": 0.79, "guest's Bader volume, Å³": 7.5, "guest's moment, μB": 0.0, "relaxation volume, Å³": 1.2, "atoms around the guest (x y z from it, Å)": "Rh -1.85 0.00 -1.82; Rh 1.06 -1.73 1.68; Rh 1.06 1.73 1.68; Rh 1.53 0.00 -2.57; Si -0.10 1.57 -2.62; Si -0.10 -1.57 -2.62; Si -2.76 -1.45 -0.05; Si -2.76 1.45 -0.05; Si -0.73 -3.01 0.66; Si -0.73 3.01 0.66; Si 2.80 -1.57 -0.03; Si 2.80 1.57 -0.03; Rh -1.79 -1.53 2.21; Rh -1.79 1.53 2.21; Rh 1.05 -3.00 -1.01; Rh 1.05 3.00 -1.01"}, "the highest saddle, in r²SCAN": {"on a hop in which": "an atom of Si moves 1.62 Å", "that atom's nearest atoms' distances, Å": {"Rh": [2.3, 2.36, 2.42, 2.42, 2.84], "Na": [2.52], "Si": [2.9]}, "guest's nearest atoms' distances, Å": {"Rh": [2.45, 2.51, 2.6, 2.64, 2.73, 2.74], "Si": [2.52, 2.91, 3.1]}, "guest's Bader charge, e": 0.74, "guest's Bader volume, Å³": 6.6, "guest's moment, μB": 0.0, "relaxation volume, Å³": 4.1, "atoms around the guest (x y z from it, Å)": "Rh 1.62 0.14 -1.83; Rh 1.50 -1.69 1.08; Si -2.43 0.60 -0.24; Rh 1.47 1.87 1.05; Rh -1.37 -1.49 1.70; Rh -1.36 0.14 -2.36; Rh -1.39 1.67 1.66; Si -0.34 -2.89 0.02; Si -0.35 3.08 0.00; Si 2.41 0.10 2.42; Si 0.37 -1.39 -3.16"}, "path": {"about": "Energies here are r²SCAN's with the quicker settings, over form A, which is the lowest with the final ones. These hops can be repeated without end, and each round advances the guest by 1.55 Å along [0 1 0] on average.", "forms": {"A": {"energy, eV": 0.0, "form": "The guest lies off the sites, 0.98 Å from the nearest. Empty or shared sites: Si (1.0 Å from the guest), Rh (1.4 Å from the guest), Si (3.8 Å from the guest). An atom of Rh (3.0 Å from the guest) lies off the sites, 2.26 Å from an atom of Si."}, "B": {"energy, eV": 0.11, "form": "The guest is on a site of Si, 0.31 Å from its centre. Empty site: Si (2.4 Å from the guest)."}, "C": {"energy, eV": 1.05, "form": "The guest is on a site of Si, 0.36 Å from its centre. Empty or shared sites: Si (2.9 Å from the guest), Si (2.9 Å from the guest). An atom of Si (2.5 Å from the guest) lies off the sites, 2.33 Å from an atom of Rh."}}, "hops": [{"from": "B", "to": "C", "in which": "an atom of Si moves 1.62 Å", "top, eV": 1.17}, {"from": "C", "to": "B", "in which": "an atom of Si moves 1.62 Å", "top, eV": 1.17}, {"from": "B", "to": "B", "in which": "the guest moves 2.11 Å", "top, eV": 0.39}]}, "notes_on_the_results": {"doubts": ["The host's atoms are arranged otherwise in the lowest pair than round the lone vacancy. The other methods take r²SCAN's choice for each, which may itself make their binding energies differ."]}, "run_times": ["r²SCAN relaxation of the perfect supercell, in our DFT code (96 atoms): 36 s on 16 vCPUs (AMD EPYC).", "r²SCAN single points at the full cutoff, on the fine mesh with a search for lower electronic states, and on the coarse mesh, in our DFT code, 10 runs (95 to 96 atoms): 29 to 70 s each on one H100.", "single points in PBEsol, RPBE, optB86b-vdW, in our DFT code, 4 runs (95 to 96 atoms): 8 to 29 s each on one H100.", "relaxations of a reference crystal or molecule in each functional, in our DFT code, 8 runs (1 to 8 atoms): 6 to 69 s each on 8 vCPUs (AMD EPYC).", "a search for forms and paths with the learned potential PET-OMat-S 1.0, which only proposes structures (95 atoms): 541 s on 8 vCPUs (Intel Xeon).", "a stretch of the search for the lowest path, which is many r²SCAN relaxations and elastic bands, in our DFT code (95 atoms): 156 s on one H100.", "a search for single sites' forms with the learned potential PET-OMat-S 1.0, which only proposes structures, 2 runs (95 to 96 atoms): 73 to 235 s each on 4 vCPUs (AMD EPYC).", "r²SCAN relaxations of one site, in our DFT code, 2 runs (95 to 96 atoms): 57 to 111 s each on 8 vCPUs (AMD EPYC, AMD EPYC 9755)."]}